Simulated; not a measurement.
{"formula": "Al2SiO4(OH)2", "space_group": "Pnma", "property": "the elastic constants, and the bulk, shear and Young's moduli", "method": {"name": "small strains, starting from the crystal as relaxed in AM05", "program": "VASP 6.6.1", "run_in": "AM05", "as_run": ["VASP strained the relaxed crystal, in AM05."], "in_general": "The cell is strained slightly along each independent direction, its atoms are relaxed, and the elastic constants are read from the stresses, in the ground state's own method and magnetic order. The moduli are Hill's means for a dense polycrystal at 0 K. They say how a perfect crystal gives at first, and nothing of when it yields or breaks. Our DFT code, VASP or ABINIT gives the forces and stresses, and our own scripts fit the constants to them. Outside our DFT code they also relax the atoms, and they correct VASP's stress for its cutoff.", "caveats": ["The real crystal has each H in one of two places at random. This is an ordered model of it."]}, "notes": ["VASP strained the relaxed crystal, in AM05."], "caution": "Some of these results are doubtful; see the notes after them.", "values": {"bulk_modulus_in_GPa": null, "shear_modulus_in_GPa": null, "Young's_modulus_in_GPa": null}, "structure": {"cell": {"a": 8.989, "b": 8.569, "c": 4.678}, "sites": [["Al", "8d", 0.1302, 0.0806, 0.0966], ["H", "8d", 0.22, 0.1348, 0.5584], ["Si", "4c", 0.4393, 0.25, 0.8969], ["O", "4c", 0.0303, 0.25, 0.2961], ["O", "4c", 0.2541, 0.25, 0.9293], ["O", "8d", 0.0073, 0.5949, 0.2116], ["O", "8d", 0.2487, 0.5625, 0.909]], "relaxed_in": "AM05", "starting_structure": "a calculated one from the Open Quantum Materials Database"}, "notes_on_the_results": {"notes": ["Stiffness: a strain of about 1% moves atoms by up to 0.75 Å, too far for the stresses to be taken as linear in it, so there are no reliable elastic constants. The crystal is very soft along that motion, or unstable. Atoms of the site H move furthest, one of them roughly along [110], under the strain ε₁ = −1%, ε₄ = −1.5% (x along a and y in the plane of a and b).", "A linear fit to the stresses all the same gives, in GPa, C₁₁ = 251, C₁₂ = 29.0, C₁₃ = 210, C₂₂ = 266, C₂₃ = 114, C₃₃ = 154, C₄₄ = 86.4, C₅₅ = 116, C₆₆ = 82.5 (atoms relaxed under strains of about 1%, x along a and y in the plane of a and b). By those the crystal would be mechanically unstable. These numbers may be far off, and don't count as results."]}, "run_times": {"this_calculation": ["The learned potential PET-OMat, finite-difference Hessian to precondition DFT's relaxation, 6 runs (44 atoms): 24 to 25 s each on 4 vCPUs (AMD EPYC), summing to 2.5 min.", "VASP, AM05 relaxation in a fixed cell for the elastic constants, 5 runs (44 atoms, 54 k-points): from 5.4 min (5 steps) to 32 min (23 steps) on 32 vCPUs, summing to 59 min.", "VASP, AM05 relaxation in a fixed cell for the elastic constants, unconverged (44 atoms, 54 k-points, 26 steps): 50 min on 32 vCPUs (AMD EPYC).", "VASP, AM05 single point for the elastic constants (44 atoms, 54 k-points): 2.3 min on 32 vCPUs (AMD EPYC).", "Together these used 59 vCPU-hours."]}}